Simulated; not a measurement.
{"formula": "Y2Zr3Ge4", "space_group": "P2_1/c", "property": "orbital make-up of the electronic states", "method": {"name": "r²SCAN, with Löwdin's projections of the states", "program": "our DFT code", "known_error": "In our tests on 61 crystals, our DFT code and VASP agreed within 0.05 eV on a centre and 1 point on a share nine times in ten, but another choice of orbitals often changes a share by 10 to 60% of itself, and typically moves a centre by 0.1 eV, or by 0.3 for an early metal's d and 0.7 for a metal's p."}, "notes": ["Our DFT code projects the states on free atoms' orbitals, made orthogonal by Löwdin's method, and our own script averages over energy, so counts and shares are approximate.", "A shell's centre is the mean energy of the middle 80% of its filled states, over all its element's atoms, and its marks are the means around their 10% and 90% points. Its count includes its share of the bonds, so a formally empty shell has one too.", "Energies are from the Fermi level, and states are counted down to −17 eV. A shell may have gaps between its marks, so its centre is a mean and needn't be a level. Weight in a distant band can pull a mark far out, and the centre too.", "Densities of states are of both spins, and are converged to about 5%, except beside narrow peaks and in dips. Those at the Fermi level are averaged over about 0.1 eV, so beside a steep edge they take in its tail.", "The rest of the states lies in shells that aren't named, such as most elements' outer s, or in no orbital, as between the atoms. Most metals' empty p shells aren't projected on, so their neighbours' counts and shares take in part of that weight.", "The d shell of Y is wide enough to take in part of the neighbours' states, so its weight in the filled states and at the Fermi level can be too high."], "structure": {"cell": {"a": 7.438, "b": 7.438, "c": 7.228, "beta": 109.41}, "sites": [["Y", "4e", 0.3108, 0.1734, 0.4342], ["Zr", "2a", 0, 0, 0], ["Zr", "4e", 0.2473, 0.6756, 0.2514], ["Ge", "4e", 0.0114, 0.1319, 0.6355], ["Ge", "4e", 0.4165, 0.5346, 0.6448]], "relaxed_in": "r²SCAN", "starting_structure": "a calculated one from the Alexandria database"}, "values": {"filled_shells": {"Y 4d": {"electrons_per_atom": 2.1, "centre_eV": -2.12, "lower_mark_eV": -7.1, "upper_mark_eV": -0.3}, "Zr 4d": {"electrons_per_atom": 3.1, "centre_eV": -1.82, "lower_mark_eV": -5.7, "upper_mark_eV": -0.3}, "Ge 4s": {"electrons_per_atom": 1.3, "centre_eV": -8.68, "lower_mark_eV": -9.9, "upper_mark_eV": -6.5}, "Ge 4p": {"electrons_per_atom": 3.0, "centre_eV": -2.59, "lower_mark_eV": -4.6, "upper_mark_eV": -1.2}}, "states_at_the_fermi_level_per_eV_per_atom": 0.61, "mean_states_per_eV_per_atom_in_ranges_from_the_fermi_level": {"−1.5 to 0 eV": 0.57, "−0.3 to 0 eV": 0.68, "0 to 0.3 eV": 0.62, "0 to 1.5 eV": 0.41}, "shares_at_the_fermi_level_percent": {"Zr 4d": 60, "Y 4d": 27, "Ge 4p": 8, "Ge 4s": 1, "the rest": 5}, "states_at_the_fermi_level_per_eV_per_atom_of_its_element": {"Y 4d": 0.72, "Zr 4d": 1.09, "Ge 4s": 0.008, "Ge 4p": 0.11}}, "ground_state": {"method": "r²SCAN", "program": "our DFT code", "energy_above_hull_meV_per_atom": 0, "magnetic_order": "none"}, "notes_on_the_results": {"notes": ["Within 1.5 eV of the Fermi level the density of states, per eV and atom and averaged over about 0.1 eV, is highest (0.83) at −0.80 eV. It stays above half of that from −0.97 to +0.62 eV. Within 1.5 eV of the Fermi level it is lowest (0.14) at +0.95 eV."]}, "run_times": {"this_property": ["Our DFT code, r²SCAN single point with density of states (18 atoms, 5×5×5 k-mesh, 900-point k-mesh for the density of states): 96 s on 16 vCPUs (AMD EPYC)."]}}